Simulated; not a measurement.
{"formula": "La3Cu4Zn2", "space_group": "C2/m", "property": "orbital make-up of the electronic states", "method": {"name": "r²SCAN, with Löwdin's projections of the states", "program": "our DFT code", "known_error": "In our tests on 61 crystals, our DFT code and VASP agreed within 0.05 eV on a centre and 1 point on a share nine times in ten, but another choice of orbitals often changes a share by 10 to 60% of itself, and typically moves a centre by 0.1 eV, or by 0.3 for an early metal's d and 0.7 for a metal's p."}, "notes": ["Our DFT code projects the states on free atoms' orbitals, made orthogonal by Löwdin's method, and our own script averages over energy, so counts and shares are approximate.", "A shell's centre is the mean energy of the middle 80% of its filled states, over all its element's atoms, and its marks are the means around their 10% and 90% points. Its count includes its share of the bonds, so a formally empty shell has one too.", "In our tests against measurement (in arXiv:1505.05245 and arXiv:2007.11150), r²SCAN put the d states of Zn and Cd 1.6 to 3.2 eV too high.", "Energies are from the Fermi level, and states are counted down to −12 eV, or −17 for La 5d and Zn 3d. A shell may have gaps between its marks, so its centre is a mean and needn't be a level. Weight in a distant band can pull a mark far out, and the centre too.", "Densities of states are of both spins, and are converged to about 5%, except beside narrow peaks and in dips. Those at the Fermi level are averaged over about 0.1 eV, so beside a steep edge they take in its tail.", "The rest of the states lies in shells that aren't named, such as most elements' outer s, or in no orbital, as between the atoms. Most metals' empty p shells aren't projected on, so their neighbours' counts and shares take in part of that weight.", "The d shell of La is wide enough to take in part of the neighbours' states, so its weight in the filled states and at the Fermi level can be too high.", "The f shell of La is empty in the free atom, so its count is mixed in from other states, and its weight in the filled states and at the Fermi level depends much on the projection."], "structure": {"cell": {"a": 10.938, "b": 4.356, "c": 8.507, "beta": 108.61}, "sites": [["La", "2a", 0, 0, 0], ["La", "4i", 0.3393, 0, 0.327], ["Cu", "4i", 0.0623, 0, 0.3964], ["Cu", "4i", 0.2779, 0, 0.9446], ["Zn", "4i", 0.3804, 0, 0.7147]], "relaxed_in": "r²SCAN", "starting_structure": "a calculated one from the Alexandria database"}, "values": {"filled_shells": {"La 5d": {"electrons_per_atom": 2.5, "centre_eV": -2.13, "lower_mark_eV": -4.9, "upper_mark_eV": -0.3}, "La 4f": {"electrons_per_atom": 0.2, "centre_eV": -1.58, "lower_mark_eV": -4.0, "upper_mark_eV": -0.2}, "Cu 3d": {"electrons_per_atom": 9.7, "centre_eV": -3.19, "lower_mark_eV": -3.8, "upper_mark_eV": -2.6}, "Zn 3d": {"electrons_per_atom": 9.9, "centre_eV": -7.47, "lower_mark_eV": -7.5, "upper_mark_eV": -7.4}}, "states_at_the_fermi_level_per_eV_per_atom": 0.66, "mean_states_per_eV_per_atom_in_ranges_from_the_fermi_level": {"−1.5 to 0 eV": 0.49, "−0.3 to 0 eV": 0.56, "0 to 0.3 eV": 0.83, "0 to 1.5 eV": 0.87}, "shares_at_the_fermi_level_percent": {"La 5d": 57, "La 4f": 7, "Cu 3d": 5, "the rest": 31}, "states_at_the_fermi_level_per_eV_per_atom_of_its_element": {"La 5d": 1.12, "La 4f": 0.13, "Cu 3d": 0.068, "Zn 3d": 0.008}}, "ground_state": {"method": "r²SCAN", "program": "our DFT code", "energy_above_hull_meV_per_atom": 16, "magnetic_order": "none"}, "notes_on_the_results": {"notes": ["Within 1.5 eV of the Fermi level the density of states, per eV and atom and averaged over about 0.1 eV, is highest (1.33) at +0.60 eV. It stays above half of that from +0.03 to +0.97 eV. Within 1.5 eV of the Fermi level it is lowest (0.24) at −1.15 eV."]}, "run_times": {"this_property": ["Our DFT code, r²SCAN single point with density of states (9 atoms, 405 k-points, 2,048-point k-mesh for the density of states): 64 s on 16 vCPUs (AMD EPYC)."]}}